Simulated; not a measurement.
{"formula": "AgBiSe2", "space_group": "R-3m", "property": "point defect", "of": {"defect": "Pb on Bi's site"}, "method": {"name": "r²SCAN supercell at one k-point, searched from several starting structures in PBEsol, corrected for its size, and set against HSE06's band edges", "program": "VASP 6.6.1, with our DFT code for the band edges and the permittivity, and pydefect 0.10.1 for the correction", "known_error": "Twenty-four acceptors' levels were 0.26 eV from measured ones on average, and mostly too deep; formation energies were 0.5 eV off for Schottky and Frenkel pairs, nearly all in halides, and a like calculation of neutral oxygen vacancies was 0.8 eV off."}, "notes": ["Charges from +1 to −1 were calculated, in a supercell of 48 atoms whose images lie 10.9 Å apart. There, at one mean-value k-point, away from Γ, VASP relaxed eight defect structures with PBEsol, and then, with r²SCAN, the best at each charge that the defect held. A relaxation stops, often at its first step in the second functional, once it is predicted to gain under 4 meV more in the first or 8 meV in the second, and that gain is counted. One that runs out of steps may have up to 50 meV left. The size correction (after Kumagai and Oba) uses a static permittivity of 41 to 105 by axis.", "Spin–orbit coupling is left out, and could move a level in the 6p shell of Pb by half an eV or more, though hardly one in its 6s shell.", "Only the nearest neighbours are listed, so longer bonds may be left out.", "The remaining notes are on the crystal's structure and ground state.", "A measured crystal that otherwise matches it is reported with a distortion to a lower symmetry, which the calculated one lacks.", "r²SCAN puts Cu's and Ag's filled d levels too high, so such a compound's gap is typically 0.6 to 1.1 eV too narrow, and can close.", "With spin–orbit coupling a gap in r²SCAN is usually too narrow, so it needn't be nearer the real one than the gap without."], "caution": "The crystal's structure or ground state is in some doubt; see the notes after the results.", "values": {"host_band_gap_eV": 0.72, "stable_charges": [0, -1], "transition_levels": [{"charges": "0/-1", "above_valence_band_eV": 0.0, "below_conduction_band_eV": 0.72, "kind": "shallow acceptor"}], "formation_energy_with_fermi_level_at_valence_band_top_eV": {"0": 0.34, "-1": 0.34}, "formation_energy_with_fermi_level_in_mid_gap_eV": -0.02, "growth_for_these_energies": {"favours_the_defect": "most", "chemical_potentials_from_elements_at_0_K_eV": {"Pb": -1.31, "Bi": -1.02}, "in_equilibrium_with": ["solid Ag₂Se from the Materials Project", "solid AgSe₂ (structure by analogy)", "solid PbSe from the Materials Project"]}}, "structure": {"cell": {"a": 4.171, "c": 19.801}, "sites": [["Ag", "3a", 0, 0, 0], ["Bi", "3b", 0, 0, 0.5], ["Se", "6c", 0, 0, 0.2538]], "relaxed_in": "r²SCAN", "starting_structure": "a measured one from the Crystallography Open Database"}, "ground_state": {"method": "r²SCAN", "program": "our DFT code", "energy_above_hull_meV_per_atom": 0, "magnetic_order": "none"}, "notes_on_the_results": {"notes": ["Aligned by the mean electrostatic potential, HSE06's valence-band top lies 0.24 eV below r²SCAN's, and its conduction-band bottom level with r²SCAN's, whose gap is 0.48 eV with the supercell's settings. These values leave out spin–orbit coupling, which narrows the ground state's gap by 0.28 eV. Unless it is said below, a deep level stays put while those edges move, so its depth changes by that edge's shift.", "The level (0/−1) is shallow: no deeper state of its hole was found by a search that began in PBEsol, and a hydrogen-like model with a calculated band mass of 0.26 free-electron masses binds it by under 0.01 eV.", "At a charge of −1, it has 6 Se at 3.06 Å, where Bi had 6 Se at 2.96 Å.", "With the Fermi level less than 0.39 eV below the conduction-band bottom its energy is below zero, so it would form until it had pushed the Fermi level back.", "The remaining notes are on the crystal's structure and ground state.", "The crystal's relaxation began in space group P-3m1 with 12 atoms in the primitive cell, and ended within 0.03 Å of the higher symmetry of space group R-3m.", "Learned potentials relaxed some other structures of this formula and put them higher, and DFT didn't calculate them, so one may still be lower."]}, "run_times": {"this_property": ["Our DFT code, HSE06 single point with band energies (4 atoms, 196 k-points, bands at 7 k-points): 80 s on 16 vCPUs (AMD EPYC).", "Our DFT code, HSE06 single point (4 atoms, 196 k-points): 23 s on 16 vCPUs (AMD EPYC).", "Our DFT code, r²SCAN single point with band energies (4 atoms, 196 k-points, bands at 4 k-points): 7 s on 4 vCPUs (AMD EPYC).", "Our DFT code, r²SCAN DFPT Γ-point phonons, permittivity and Born charges with their ground state (4 atoms, 256 k-points, 1,372-point k-mesh for the density and further k-points of its own for the field's response): 53 s on 16 vCPUs (AMD EPYC).", "pydefect, finite-size charge corrections, 7 runs: 2 to 3 s each on 4 vCPUs, summing to 17 s.", "Its runs, timed or not, include those on the perfect crystal, and any on an element, but not those behind its hull of competing phases."]}}